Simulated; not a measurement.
{"formula": "Sr3LaV3O12", "space_group": "Cm", "property": "Bader charges", "method": {"name": "r²SCAN, with Bader's analysis of the density", "program": "our DFT code", "known_error": "In our tests on over 100 crystals, our DFT code's and VASP's mean charges of an element differed by 0.01 e in the median, and by about 0.3 e at most, in perchlorates, where our DFT code's match a calculation with all the electrons."}, "notes": ["Sites are numbered by element in the order of the structure's list, and are given only where an element's atoms differ by 0.05 e or more.", "A Bader charge is not an oxidation state: in a salt it's usually smaller, and in an alloy it also counts how the atoms share the space.", "Our own script averages the atoms' charges, and gives any maximum of the density on a bond between two like atoms of a non-metal or metalloid to those atoms.", "The remaining notes are on the crystal's structure and ground state.", "In our tests on thirteen oxides of pentavalent V, the gap in r²SCAN was from 13% narrower than the measured one to 30% wider, and more often wider."], "values": {"mean_charges_e": {"Sr": 1.66, "La": 2.26, "V": 2.23, "O": -1.16}, "charges_of_unlike_sites_e": {"V1": 2.26, "V2": 2.21, "V3": 2.24, "V4": 2.21, "V5": 2.26, "V6": 2.23, "O1": -1.15, "O2": -1.16, "O3": -1.13, "O4": -1.13, "O5": -1.19, "O6": -1.22, "O7": -1.16, "O8": -1.05, "O9": -1.18, "O10": -1.12, "O11": -1.16, "O12": -1.16, "O13": -1.21, "O14": -1.17, "O15": -1.15, "O16": -1.15, "O17": -1.2, "O18": -1.17}, "mean_basin_volumes_Å3": {"Sr": 16.4, "La": 18.8, "V": 7.2, "O": 15.0}}, "structure": {"cell": {"a": 21.058, "b": 5.577, "c": 9.244, "beta": 94.55}, "sites": [["Sr", "2a", 0, 0, 0], ["Sr", "2a", 0.0628, 0, 0.6597], ["Sr", "2a", 0.1967, 0, 0.0028], ["Sr", "2a", 0.3993, 0, -0.0028], ["Sr", "2a", 0.5385, 0, 0.3138], ["Sr", "2a", 0.8704, 0, 0.6516], ["La", "2a", 0.3209, 0, 0.3337], ["La", "2a", 0.6766, 0, 0.6408], ["V", "2a", 0.1372, 0, 0.3464], ["V", "2a", 0.2644, 0, 0.6629], ["V", "2a", 0.467, 0, 0.6663], ["V", "2a", 0.5957, 0, 0.9784], ["V", "2a", 0.8033, 0, 0.0053], ["V", "2a", 0.9274, 0, 0.3204], ["O", "2a", 0.0803, 0, 0.2069], ["O", "2a", 0.1892, 0, 0.7183], ["O", "2a", 0.2101, 0, 0.2803], ["O", "2a", 0.3194, 0, 0.8032], ["O", "2a", 0.4041, 0, 0.5336], ["O", "2a", 0.5203, 0, 0.0398], ["O", "2a", 0.5402, 0, 0.5999], ["O", "2a", 0.6475, 0, 0.1236], ["O", "2a", 0.7448, 0, 0.8631], ["O", "2a", 0.8522, 0, 0.3746], ["O", "2a", 0.8766, 0, 0.9388], ["O", "2a", 0.9771, 0, 0.4734], ["O", "4b", 0.1057, 0.2488, 0.8747], ["O", "4b", 0.125, 0.2415, 0.4562], ["O", "4b", 0.2712, 0.2495, 0.5573], ["O", "4b", 0.2993, 0.2415, 0.104], ["O", "4b", 0.4391, 0.2498, 0.2179], ["O", "4b", 0.4617, 0.2473, 0.7731]], "relaxed_in": "r²SCAN", "starting_structure": "a calculated one from the Materials Project"}, "ground_state": {"method": "r²SCAN", "program": "our DFT code", "energy_above_hull_meV_per_atom": 33, "magnetic_order": "none"}, "run_times": {"this_property": ["Our DFT code, r²SCAN single point with Bader charges (38 atoms, 80 k-points): 39 s on 16 vCPUs (AMD EPYC)."]}}